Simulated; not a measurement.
{"material": "amorphous SiO₂/largely crystalline HfO₂ with an oxide layer of Sm, at 10.9×10¹⁴ cations/cm²", "family": "thinner and thicker dipole layers between amorphous silica and largely crystalline hafnia", "design": {"dopant": "Sm", "codopant": null, "share": 50, "cations": 12}, "added_cations_1e14_per_cm2": {"Sm": 10.88}, "method": "Learned potentials made this structure. NEP89 quenched the two films, and PET-MAD relaxed them, and then, with every mass set to 25 u, melted the middle of the stack at 5000 K, held it at 3200 K for 4.5 ps, cooled it to 1400 K in 9 ps and then to 100 K, and relaxed it. r²SCAN in our DFT code at 500 eV (PAW, Γ point, dipole correction) then relaxed it for up to 12 steps, towards 0.12 eV/Å. Atoms tagged 0 stayed where the potentials put them, and those tagged 2 moved as one body. The undoped stacks' and crystalline oxides' values were calculated beforehand in our DFT code, with the same PAW files. A threshold shift is the vacuum step of a blank, which is the same stack with a layer of HfO₂, less this stack's. The learned potential is poor for open 4f shells, so it melted Y in place of Sm, and only the DFT relaxation tells the two apart. There Sm is trivalent, with its 4f electrons held in the core, so their levels are left out of the gap. The blank's layer has as many cations as this one. What HSE06 adds to the blank is taken from a blank with eight. No cell was tested for whether bonds still join the silica to the hafnia.", "check_against_measurements": "At this dose the method failed its check. With La, Al and Y, mean shifts from the blank were 0.37 V off, where predicting no shift gives 0.29, though the three came out in the measured order. From the stack with no layer, which wasn't the check's zero, they were 0.20 V off. The measured values were interpolated or scaled from other doses, and the other elements and quantities are unchecked at this one. No measured shift was compared for Sm.", "limits": "There is no silicon channel, gate metal or fixed charge, and the layer was put at the interface by hand. The potentials have no explicit long-range electrostatics. PET-MAD's energies favour large dipoles more than r²SCAN's do, so it probably exaggerates differences between layers. The slab's free faces can set its gap. The melt's height is fixed by an assumed volume for each oxide, which the added thickness mostly repeats.", "note": "This is one small glass. Its step scatters from glass to glass by 0.6 to 1.2 V, depending on the layer, so only the mean of many is a prediction. A state's shares are as our DFT code divides it among the atoms, and another division would give other shares.", "caution": "Some of these results are doubtful; see the notes after them.", "zero_of_the_shifts": "The blank only adds HfO₂ to HfO₂, which should shift nothing, yet its vacuum step lies 0.41 ± 0.05 V from that of the stack with no layer, for an unknown cause. So the zero of these shifts is unsure by about that much, and those from the blank were mostly more negative than the measured ones.", "threshold_shift_of_all_cells_V": {"mean": -0.687, "standard_error": 0.083, "cells": 125, "mean_from_the_stack_with_no_layer": -0.275}, "r2SCAN": {"vacuum_step_hafnia_less_silica_eV": 0.093, "slab_gap_eV": 3.798, "highest_filled_state_shares": {"O": 0.96, "Si": 0.0, "Hf": 0.04, "Sm": 0.0}, "lowest_empty_state_shares": {"O": 0.63, "Si": 0.08, "Hf": 0.02, "Sm": 0.26}, "threshold_shift_V": -1.643, "largest_force_left_eV_per_angstrom": 0.727, "dopants": {"Sm": {"effective_coordination_number": 5.58, "oxygen_bond_angstrom": 2.34, "share_of_its_oxygens_on_Si": 0.36, "share_of_its_oxygens_on_Hf": 0.56}}, "Si_O_Si_bridges": 42, "oxygens_on_one_Si": 12, "O_O_bonds": 0}, "structure_from_the_learned_potentials": {"cell_angstrom": [10.5, 10.5, 31.0], "elements": "O Si Si O O O Si O O O O Si O Si Si O Si Si O O O Si Si O O O O O O O O O Si O O O Si Si O O O Si O O O O Si O Si O Si O O O O Si O O Si Si O O Si Si O O Si O Si O O O Hf O O Hf O O Hf O O O Hf Hf Hf O O Hf O O Hf O O Hf O O O Hf O O O O O O Hf Hf O O O O O O O O O O O Hf Hf O O O O O O Hf Hf O O Hf O O Hf Hf Hf O O O O Hf O Hf Hf Hf O Sm O O O Sm Sm O O O Sm O Sm Sm O O O O Sm O O Sm O Sm Sm O Sm O Sm O", "tags": "110111100111101011111011101101111001010000000011000001100111110010010000122122112221122122111222111111122111211212221221112122122211222221111221111111111111111111111111111111", "positions_angstrom": [[3.33, 3.245, 11.989], [1.788, 8.061, 9.678], [0.545, 3.571, 9.093], [2.614, 0.958, 11.455], [10.343, 4.057, 10.473], [6.162, 3.949, 12.956], [2.745, 6.318, 16.917], [4.433, 6.752, 5.506], [5.133, 9.379, 6.002], [8.346, 9.947, 10.704], [4.856, 5.507, 9.731], [8.131, 7.091, 11.436], [0.432, 2.479, 12.695], [8.955, 9.348, 7.142], [7.617, 9.986, 14.754], [5.259, 4.156, 5.562], [0.276, 8.115, 12.275], [7.034, 9.643, 11.597], [0.903, 9.647, 12.334], [4.516, 1.977, 9.902], [7.86, 5.726, 12.235], [8.358, 6.497, 8.396], [2.454, 9.915, 11.882], [2.612, 7.443, 15.762], [3.373, 9.874, 13.239], [4.256, 7.725, 7.943], [8.686, 6.688, 9.963], [9.164, 7.977, 12.299], [6.817, 6.023, 8.32], [6.178, 9.973, 15.532], [6.787, 8.035, 11.457], [3.564, 4.91, 16.505], [5.741, 0.939, 9.588], [9.848, 2.943, 8.118], [9.446, 10.3, 8.356], [2.782, 9.043, 10.544], [4.066, 5.213, 5.94], [3.094, 2.346, 10.68], [5.896, 3.523, 7.972], [5.955, 1.586, 6.047], [10.474, 4.151, 5.829], [6.244, 3.152, 6.426], [1.408, 8.662, 8.179], [2.59, 8.597, 5.939], [10.284, 9.016, 6.217], [8.441, 7.936, 7.716], [7.305, 4.231, 11.901], [1.86, 2.695, 9.659], [6.064, 0.06, 6.66], [7.864, 3.404, 6.24], [1.165, 8.214, 6.646], [2.559, 4.74, 5.492], [1.379, 4.453, 7.995], [7.327, 1.395, 9.363], [1.217, 5.854, 17.215], [1.242, 4.994, 6.444], [0.971, 6.608, 6.475], [2.503, 6.624, 9.488], [9.951, 2.794, 11.469], [8.744, 0.592, 9.632], [5.794, 10.453, 10.911], [6.964, 4.144, 10.302], [9.262, 3.897, 6.904], [3.867, 6.323, 8.733], [9.786, 1.546, 10.424], [5.434, 0.229, 8.16], [4.122, 8.143, 6.345], [0.615, 7.69, 10.723], [6.134, 4.733, 9.033], [9.126, 5.378, 7.546], [7.634, 10.082, 6.503], [3.843, 5.244, 7.539], [3.657, 2.236, 20.03], [5.438, 7.635, 23.691], [5.437, 10.358, 23.498], [0.189, 2.202, 20.114], [8.937, 7.634, 23.69], [7.189, 5.148, 25.452], [7.153, 7.563, 20.056], [0.148, 3.705, 21.52], [8.94, 10.358, 23.498], [0.187, 2.707, 25.502], [8.938, 3.855, 25.079], [8.929, 4.883, 21.307], [7.141, 2.155, 19.958], [3.687, 5.149, 25.453], [8.936, 2.384, 23.69], [3.675, 7.51, 20.187], [3.687, 7.957, 25.505], [7.187, 2.707, 25.508], [8.911, 10.053, 21.386], [8.951, 0.939, 19.896], [8.828, 6.1, 19.628], [8.939, 9.104, 25.081], [0.188, 7.956, 25.504], [0.188, 10.399, 25.455], [0.325, 1.503, 18.048], [1.876, 4.872, 21.354], [1.998, 6.259, 19.974], [7.202, 8.948, 21.612], [7.252, 6.257, 21.784], [7.218, 1.602, 17.945], [0.183, 1.007, 21.827], [0.186, 5.149, 25.453], [1.938, 3.854, 25.079], [7.262, 7.056, 16.072], [3.706, 6.242, 21.872], [5.352, 0.995, 19.855], [7.187, 10.397, 25.455], [3.701, 1.008, 21.822], [3.674, 3.731, 21.439], [8.939, 5.108, 23.495], [7.177, 3.692, 21.435], [1.938, 10.357, 23.498], [5.438, 5.109, 23.496], [5.438, 2.384, 23.692], [8.724, 8.864, 19.523], [5.438, 3.855, 25.079], [7.187, 6.52, 23.979], [7.16, 0.988, 21.749], [1.973, 0.945, 19.966], [0.099, 6.215, 21.778], [1.938, 2.383, 23.69], [5.429, 6.183, 20.006], [3.688, 2.708, 25.505], [3.687, 1.268, 23.981], [5.45, 4.791, 21.44], [7.188, 7.956, 25.506], [1.937, 5.108, 23.496], [1.938, 9.104, 25.08], [8.955, 3.451, 19.573], [3.652, 8.954, 21.68], [0.187, 6.519, 23.978], [5.438, 9.105, 25.081], [0.186, 1.268, 23.98], [1.937, 7.635, 23.688], [3.688, 10.398, 25.456], [6.777, 7.13, 17.95], [2.14, 8.866, 19.594], [1.944, 10.06, 21.429], [0.173, 8.996, 21.425], [7.187, 1.269, 23.981], [3.687, 6.52, 23.978], [5.414, 10.103, 21.38], [0.237, 9.201, 17.223], [0.184, 7.515, 19.824], [5.445, 3.564, 19.503], [8.527, 3.157, 12.205], [9.076, 6.292, 16.283], [4.228, 8.753, 14.983], [8.782, 4.6, 17.602], [7.275, 10.084, 13.152], [1.603, 2.054, 15.281], [0.785, 7.375, 13.59], [5.289, 4.522, 14.757], [5.405, 8.704, 19.851], [10.052, 2.248, 14.674], [5.277, 5.284, 18.056], [10.078, 3.568, 16.336], [8.344, 8.589, 15.229], [6.767, 4.824, 16.457], [3.72, 6.888, 18.093], [3.029, 1.855, 13.654], [3.417, 1.984, 17.966], [1.825, 3.496, 19.586], [1.7, 3.322, 17.134], [4.629, 2.449, 15.097], [2.017, 10.379, 17.894], [5.197, 1.181, 16.83], [8.626, 0.647, 15.319], [9.062, 0.167, 17.768], [3.686, 10.1, 16.541], [0.258, 7.545, 15.694], [5.566, 6.875, 15.01]]}, "structure_after_r2SCAN": {"cell_angstrom": [10.5, 10.5, 31.0], "elements": "O Si Si O O O Si O O O O Si O Si Si O Si Si O O O Si Si O O O O O O O O O Si O O O Si Si O O O Si O O O O Si O Si O Si O O O O Si O O Si Si O O Si Si O O Si O Si O O O Hf O O Hf O O Hf O O O Hf Hf Hf O O Hf O O Hf O O Hf O O O Hf O O O O O O Hf Hf O O O O O O O O O O O Hf Hf O O O O O O Hf Hf O O Hf O O Hf Hf Hf O O O O Hf O Hf Hf Hf O Sm O O O Sm Sm O O O Sm O Sm Sm O O O O Sm O O Sm O Sm Sm O Sm O Sm O", "tags": "110111100111101011111011101101111001010000000011000001100111110010010000122122112221122122111222111111122111211212221221112122122211222221111221111111111111111111111111111111", "positions_angstrom": [[3.281, 3.074, 12.185], [1.739, 7.953, 9.594], [0.545, 3.571, 9.093], [2.432, 0.917, 11.2], [10.301, 4.01, 10.471], [6.1, 3.695, 12.812], [1.677, 6.109, 16.698], [4.433, 6.752, 5.506], [5.133, 9.379, 6.002], [8.24, 9.849, 10.683], [4.855, 5.508, 9.74], [8.109, 6.951, 11.428], [0.35, 2.339, 12.672], [8.955, 9.348, 7.142], [6.824, 9.597, 14.548], [5.259, 4.156, 5.562], [0.269, 8.088, 12.099], [6.837, 9.474, 11.426], [0.722, 9.677, 11.984], [4.524, 2.009, 9.982], [7.819, 5.6, 12.254], [8.358, 6.497, 8.396], [2.31, 9.883, 11.583], [1.532, 7.437, 15.798], [3.162, 9.758, 12.925], [4.256, 7.725, 7.943], [8.7, 6.587, 9.967], [9.173, 7.793, 12.337], [6.817, 6.023, 8.32], [5.379, 9.564, 15.276], [6.758, 7.851, 11.324], [2.348, 4.721, 16.07], [5.69, 0.932, 9.584], [9.848, 2.943, 8.118], [9.446, 10.3, 8.356], [2.76, 8.932, 10.38], [4.066, 5.213, 5.94], [3.08, 2.346, 10.756], [5.896, 3.523, 7.972], [5.955, 1.586, 6.047], [10.474, 4.151, 5.829], [6.244, 3.152, 6.426], [1.408, 8.662, 8.179], [2.59, 8.597, 5.939], [10.284, 9.016, 6.217], [8.441, 7.936, 7.716], [7.271, 4.108, 11.859], [1.912, 2.837, 9.712], [6.064, 0.06, 6.66], [7.864, 3.404, 6.24], [1.165, 8.214, 6.646], [2.559, 4.74, 5.492], [1.379, 4.453, 7.995], [7.29, 1.363, 9.433], [0.133, 5.738, 17.047], [1.242, 4.994, 6.444], [0.971, 6.608, 6.475], [2.466, 6.527, 9.444], [9.941, 2.718, 11.425], [8.694, 0.521, 9.65], [5.623, 10.244, 10.693], [6.995, 4.123, 10.254], [9.262, 3.897, 6.904], [3.867, 6.323, 8.733], [9.766, 1.463, 10.399], [5.434, 0.229, 8.16], [4.122, 8.143, 6.345], [0.514, 7.6, 10.56], [6.134, 4.733, 9.033], [9.126, 5.378, 7.546], [7.634, 10.082, 6.503], [3.843, 5.244, 7.539], [2.732, 1.841, 19.673], [4.487, 7.205, 23.258], [4.486, 9.928, 23.065], [-0.759, 1.801, 19.789], [7.986, 7.204, 23.257], [6.238, 4.719, 25.019], [6.181, 7.125, 19.611], [-0.774, 3.285, 21.191], [7.989, 9.928, 23.065], [-0.764, 2.278, 25.069], [7.986, 3.426, 24.646], [8.017, 4.526, 20.906], [6.224, 1.841, 19.677], [2.736, 4.719, 25.02], [7.985, 1.954, 23.257], [2.754, 7.12, 19.793], [2.736, 7.527, 25.072], [6.236, 2.277, 25.075], [7.964, 9.587, 20.982], [7.963, 0.567, 19.593], [7.807, 5.694, 19.173], [7.988, 8.675, 24.648], [-0.763, 7.527, 25.071], [-0.763, 9.97, 25.022], [-0.693, 1.171, 17.723], [0.916, 4.492, 20.953], [1.086, 5.884, 19.582], [6.243, 8.516, 21.188], [6.288, 5.852, 21.356], [6.469, 1.713, 17.56], [-0.738, 0.548, 21.42], [-0.764, 4.72, 25.02], [0.987, 3.425, 24.646], [6.306, 6.55, 15.633], [2.795, 5.833, 21.452], [4.477, 0.586, 19.319], [6.236, 9.968, 25.022], [2.812, 0.6, 21.367], [2.713, 3.335, 21.051], [7.988, 4.679, 23.062], [6.242, 3.308, 21.093], [0.987, 9.928, 23.065], [4.487, 4.679, 23.063], [4.487, 1.954, 23.259], [7.688, 8.486, 19.072], [4.487, 3.426, 24.646], [6.236, 6.09, 23.546], [6.158, 0.572, 21.36], [1.041, 0.566, 19.533], [-0.853, 5.798, 21.343], [0.987, 1.953, 23.257], [4.488, 5.768, 19.543], [2.737, 2.278, 25.072], [2.736, 0.839, 23.548], [4.493, 4.414, 21.016], [6.237, 7.527, 25.073], [0.986, 4.679, 23.063], [0.987, 8.675, 24.647], [8.063, 3.08, 19.294], [2.713, 8.558, 21.268], [-0.764, 6.089, 23.545], [4.488, 8.675, 24.648], [-0.765, 0.839, 23.546], [0.986, 7.205, 23.255], [2.736, 9.969, 25.023], [5.789, 6.733, 17.472], [1.289, 8.513, 19.099], [0.989, 9.63, 20.956], [-0.77, 8.58, 20.842], [6.236, 0.839, 23.548], [2.736, 6.09, 23.545], [4.483, 9.7, 20.933], [-0.799, 8.704, 16.989], [-0.749, 7.133, 19.044], [4.504, 3.155, 19.188], [8.492, 3.031, 12.149], [8.131, 5.845, 15.84], [3.256, 8.293, 14.607], [7.694, 4.006, 17.193], [6.81, 9.951, 12.956], [0.602, 1.308, 15.276], [1.011, 7.464, 13.351], [4.33, 4.213, 13.925], [4.464, 8.317, 19.403], [9.188, 1.831, 14.311], [4.243, 4.766, 17.543], [9.199, 3.292, 15.831], [7.486, 8.127, 14.806], [5.785, 4.51, 15.911], [2.831, 6.519, 17.752], [2.276, 1.302, 13.811], [2.526, 1.724, 17.605], [0.86, 3.126, 19.228], [0.735, 3.043, 16.875], [3.832, 2.327, 15.009], [1.073, 10.089, 17.314], [4.431, 0.893, 16.646], [7.811, 0.222, 15.184], [8.062, -0.243, 17.478], [2.733, 10.104, 15.775], [-0.752, 7.255, 15.255], [4.676, 6.492, 14.431]]}, "notes_on_the_results": {"known_limit": "Where our DFT code holds a lanthanide's 4f shell in the core, it uses pslibrary's PAW files with an added f projector. That projector was set by agreement with VASP, so a repeat in VASP isn't wholly independent. "}, "run_times": ["melt and quench of 2 cells with the learned potential PET-MAD, 64 runs (174 atoms): 2,109 to 6,602 s each on 4 vCPUs (AMD EPYC, Intel Xeon).", "r²SCAN relaxation in our DFT code, 126 runs (174 atoms): 210 to 1,578 s each on 16 vCPUs (AMD EPYC, Intel Xeon).", "HSE06 single point in our DFT code, 4 runs (174 atoms): 785 to 1,140 s each on 16 vCPUs (AMD EPYC, Intel Xeon)."]}